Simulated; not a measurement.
{"material": "Im-3m Ta(110) on Pnnm NiSb₂(110)", "family": "joints between two conductors", "design": {"substrate": "NiSb2", "film": "Ta", "fit": 1}, "method": "One abrupt interface between two stoichiometric slabs in vacuum, at 0 K, with the film strained to the substrate. Indices are on the axes of each space group's standard setting. Each crystal was relaxed beforehand in r²SCAN+rVV10 in VASP. The learned potential PET-MAD ranked its faces and endings, and with D3 chose the arrangement, and but for magnetic metals and some other magnets set the film's thinning and inner displacements and each slab's far face, which DFT holds as they are. r²SCAN+rVV10 in our DFT code (PAW, 480 eV, dipole correction) relaxed up to 6 Å on each side of the interface, and the same atoms of each slab alone, for up to three pairs of endings. The values are those of the pair with the highest work of separation less the cost of its two cuts, which is the potential's less what the bare slabs gain in DFT.", "check_against_measurements": {"summary": "The works were compared with published values for 30 pairs. The 6 pairs of solid elements, whose values rest on estimated surface energies, were 0.27 J/m² off (root mean square), but the 24 of a metal on a carbide, nitride or boride, mostly measured as liquid drops and then raised by 28% (the median by which the solid metals' calculated surface energies exceed their liquids' measured surface tensions), were 1.3 J/m² too high on average, and their differences hardly beat predicting none (1.15 against 1.26 J/m²). The work functions of 41 faces, nearly all of elements, were 0.31 eV off, and 0.11 eV too low on average. Works between other compounds, and the distance, are unchecked. About a fifth of the library was added after this comparison: most of its magnets, ordered alloys and semimetals, every crystal of over 24 atoms, and those with Pr, Nd or a noble gas.", "properties": {"work of separation": {"bar": "missed, with an error in a change of 1.18 J/m², against a bar of 0.45 and 1.44 for predicting no change", "least_change_taken_as_resolved": "1.45 J/m²"}, "contact potential": {"bar": "missed, with an error in a change of 0.41 eV, against a bar of 0.30 and 0.82 for predicting no change", "least_change_taken_as_resolved": "0.45 eV"}}}, "warnings": ["Nothing tests how far the two crystals would react in time, or whether this interface could be grown. Other faces, endings or oxygen contents can give very different values."], "substrate": {"formula": "NiSb2", "space_group": "Pnnm", "lattice_lengths_A": [5.172, 6.294, 3.848], "face": "(110)", "cells_in_the_ending": 1, "outer_planes_before_relaxing": "Sb, Ni₂ at 0.6 Å, Sb at 1.1 Å, Sb at 2.2 Å", "on_the_relaxed_bare_face": "each element's outermost atom lies at a depth of 0.0 Å for Sb and 0.6 Å for Ni", "bare_work_function_eV": 4.71}, "film": {"formula": "Ta", "space_group": "Im-3m", "lattice_lengths_A": [3.294, 3.294, 3.294], "face": "(110)", "cells_in_the_ending": 1, "outer_planes_before_relaxing": "Ta, Ta at 2.3 Å", "note": "The lattice lengths are the unstrained crystal's, and the bare levels the strained film's.", "bare_work_function_eV": 4.9}, "fit": "12 cells of Ta(110) on 3 of NiSb₂(110), with [1-12] along [1-10], in 94.0 Å² and 114 atoms; the film is strained by +1.2% and +1.0% in the plane and −1.1% along its normal", "values": {"work_of_separation_J_per_m2": 3.41, "shortest_distance_across_A": 2.56, "contact_potential_eV": 0.19}, "standard_errors": {}, "definitions": {"work_of_separation_J_per_m2": "The energy to part the interface into two relaxed slabs, with the film still strained.", "shortest_distance_across_A": "The shortest distance between an atom of the substrate and one of the film.", "contact_potential_eV": "The film's work function less the substrate's, on the bare faces that join."}, "search": ["the learned potential PET-MAD, with D3's dispersion, relaxed 30 placings of 3 pairs of endings, and has a work of separation of 3.50 J/m² for this one", "NiSb₂ ends, before relaxing and in one cell of its face, in Sb, Ni₂ at 0.6 Å, Sb at 1.1 Å, Sb at 2.2 Å"], "other_endings": ["in the same DFT with NiSb₂ ending in Sb, Sb at 0.6 Å, Sb at 1.8 Å, Ni₂ at 2.3 Å, which ranks 0.63 J/m² behind: contact potential +0.30 eV and work of separation 2.77 J/m², with a bare work function of 4.61 eV for NiSb₂ and Ta–Sb nearest across (its joined cell's furthest atom, of Sb, moved 0.65 Å; less sure, for a rearranged bare slab)", "in the same DFT with NiSb₂ ending in Sb, Sb at 1.1 Å, Ni₂ at 1.7 Å, Sb at 2.2 Å, which ranks 0.65 J/m² behind: contact potential +0.28 eV and work of separation 2.71 J/m², with a bare work function of 4.63 eV for NiSb₂ and Ta–Sb nearest across (its joined cell's furthest atom, of Sb, moved 0.56 Å)"], "bonding": "shortest distance across 2.56 Å (Ta–Ni, the film's atom first); contacts within 1.17 times their covalent radii and 0.7 Å of both atoms' shortest: Ta–Ni 15.9 per nm² at 2.56–3.21 Å, Ta–Sb 19.1 per nm² at 2.74–3.27 Å", "structure": {"cell_A": [[0.0, 8.147, 0.0], [-11.544, 0.0, 0.0], [0.0, 0.0, 35.84]], "symbols": "Sb Sb Sb Ni Ni Sb Sb Sb Sb Ni Ni Sb Sb Sb Sb Ni Ni Sb Sb Sb Sb Ni Ni Sb Sb Sb Sb Ni Ni Sb Sb Sb Sb Ni Ni Sb Sb Sb Sb Ni Ni Sb Sb Sb Sb Ni Ni Sb Sb Sb Sb Ni Ni Sb Ta Ta Ta Ta Ta Ta Ta Ta Ta Ta Ta Ta Ta Ta Ta Ta Ta Ta Ta Ta Ta Ta Ta Ta Ta Ta Ta Ta Ta Ta Ta Ta Ta Ta Ta Ta Ta Ta Ta Ta Ta Ta Ta Ta Ta Ta Ta Ta Ta Ta Ta Ta Ta Ta Ta Ta Ta Ta Ta Ta", "substrate_atoms": 54, "positions_from_the_learned_potential_A": [[-7.7, 5.57, 7.12], [-7.7, 2.66, 7.73], [-5.78, 8.12, 8.63], [-7.7, 6.56, 9.41], [-5.77, 2.46, 9.43], [-5.77, 4.96, 9.83], [-7.69, 2.21, 11.03], [-7.7, 7.58, 11.66], [-5.77, 4.89, 12.79], [-7.69, 3.28, 13.39], [-5.77, 7.38, 13.32], [-5.77, 1.71, 13.95], [-7.69, 7.13, 14.95], [-7.7, 4.3, 15.73], [-5.75, 1.69, 16.96], [-7.6, 0.09, 17.28], [-5.71, 4.1, 17.42], [-5.72, 6.53, 17.37], [-3.85, 5.57, 7.12], [-3.85, 2.66, 7.73], [-1.93, 8.12, 8.63], [-3.85, 6.56, 9.41], [-1.92, 2.46, 9.43], [-1.93, 4.96, 9.83], [-3.85, 2.21, 11.03], [-3.85, 7.58, 11.66], [-1.92, 4.89, 12.79], [-3.85, 3.28, 13.36], [-1.94, 7.38, 13.3], [-1.94, 1.71, 13.98], [-3.85, 7.16, 14.94], [-3.85, 4.32, 15.66], [-1.95, 1.69, 17.07], [-3.87, 0.04, 17.33], [-2.11, 4.16, 17.48], [-1.83, 6.65, 17.5], [-0.0, 5.57, 7.12], [-11.54, 2.66, 7.73], [-9.62, 8.12, 8.63], [-0.0, 6.56, 9.41], [-9.62, 2.46, 9.43], [-9.62, 4.96, 9.83], [-11.54, 2.21, 11.03], [-11.54, 7.58, 11.66], [-9.62, 4.89, 12.79], [-0.0, 3.27, 13.41], [-9.6, 7.38, 13.31], [-9.61, 1.71, 14.0], [-0.0, 7.0, 14.83], [-0.03, 4.23, 15.81], [-9.56, 1.66, 17.13], [-11.54, 0.12, 16.95], [-9.57, 4.14, 17.45], [-9.66, 6.65, 17.48], [-6.58, 5.41, 28.72], [-7.54, 6.77, 26.55], [-6.59, 5.41, 24.2], [-7.54, 6.75, 21.91], [-6.61, 5.32, 19.71], [-9.46, 5.41, 28.72], [-10.43, 6.77, 26.55], [-9.47, 5.41, 24.2], [-10.45, 6.8, 21.92], [-9.44, 5.31, 19.84], [-8.5, 8.13, 28.72], [-9.47, 1.34, 26.55], [-8.51, 8.12, 24.2], [-9.49, 1.33, 21.91], [-8.55, 8.15, 19.69], [-7.54, 2.7, 28.72], [-8.51, 4.05, 26.55], [-7.55, 2.69, 24.2], [-8.45, 3.96, 21.92], [-7.56, 2.67, 19.35], [-0.8, 5.41, 28.72], [-1.77, 6.77, 26.55], [-0.81, 5.41, 24.2], [-1.78, 6.76, 21.89], [-0.74, 5.33, 19.71], [-11.39, 8.13, 28.72], [-0.81, 1.34, 26.55], [-11.4, 8.12, 24.2], [-0.82, 1.32, 21.89], [-11.4, 8.1, 19.52], [-10.42, 2.7, 28.72], [-11.39, 4.05, 26.55], [-10.43, 2.69, 24.2], [-11.38, 4.04, 21.95], [-10.45, 2.69, 19.68], [-3.69, 5.41, 28.72], [-4.66, 6.77, 26.55], [-3.7, 5.41, 24.2], [-4.66, 6.77, 21.83], [-3.71, 5.42, 19.49], [-2.73, 8.13, 28.72], [-3.7, 1.34, 26.55], [-2.74, 8.12, 24.2], [-3.73, 1.39, 21.88], [-2.75, 0.05, 19.71], [-1.77, 2.7, 28.72], [-2.73, 4.05, 26.55], [-1.78, 2.69, 24.2], [-2.75, 4.11, 21.87], [-1.75, 2.76, 19.71], [-5.61, 8.13, 28.72], [-6.58, 1.34, 26.55], [-5.62, 8.12, 24.2], [-6.62, 1.36, 21.83], [-5.67, 0.06, 19.59], [-4.65, 2.7, 28.72], [-5.62, 4.05, 26.55], [-4.66, 2.69, 24.2], [-5.59, 4.03, 21.85], [-4.6, 2.74, 19.47]], "relaxed_positions_A": [[-7.7, 5.57, 7.12], [-7.7, 2.66, 7.73], [-5.78, 8.12, 8.63], [-7.7, 6.56, 9.41], [-5.77, 2.46, 9.43], [-5.77, 4.96, 9.83], [-7.69, 2.21, 11.03], [-7.7, 7.58, 11.66], [-5.77, 4.89, 12.79], [-7.69, 3.29, 13.38], [-5.77, 7.38, 13.32], [-5.77, 1.7, 13.89], [-7.68, 7.13, 14.95], [-7.7, 4.32, 15.71], [-5.76, 1.74, 16.98], [-7.59, 0.11, 17.29], [-5.72, 4.14, 17.45], [-5.7, 6.58, 17.4], [-3.85, 5.57, 7.12], [-3.85, 2.66, 7.73], [-1.93, 8.12, 8.63], [-3.85, 6.56, 9.41], [-1.92, 2.46, 9.43], [-1.93, 4.96, 9.83], [-3.85, 2.21, 11.03], [-3.85, 7.58, 11.66], [-1.92, 4.89, 12.79], [-3.85, 3.29, 13.35], [-1.93, 7.37, 13.31], [-1.93, 1.7, 13.9], [-3.85, 7.16, 14.93], [-3.86, 4.34, 15.64], [-1.99, 1.76, 17.01], [-3.87, 0.1, 17.31], [-2.1, 4.2, 17.49], [-1.86, 6.69, 17.5], [-0.0, 5.57, 7.12], [-11.54, 2.66, 7.73], [-9.62, 8.12, 8.63], [-0.0, 6.56, 9.41], [-9.62, 2.46, 9.43], [-9.62, 4.96, 9.83], [-11.54, 2.21, 11.03], [-11.54, 7.58, 11.66], [-9.62, 4.89, 12.79], [0.0, 3.28, 13.4], [-9.61, 7.36, 13.32], [-9.61, 1.7, 13.94], [-0.0, 7.07, 14.89], [-0.03, 4.28, 15.77], [-9.53, 1.73, 17.1], [-11.55, 0.23, 17.05], [-9.6, 4.19, 17.47], [-9.67, 6.71, 17.51], [-6.57, 5.43, 28.72], [-7.54, 6.78, 26.54], [-6.58, 5.42, 24.2], [-7.54, 6.77, 21.93], [-6.62, 5.34, 19.71], [-9.46, 5.43, 28.72], [-10.42, 6.78, 26.54], [-9.47, 5.42, 24.2], [-10.44, 6.8, 21.95], [-9.47, 5.33, 19.86], [-8.49, 8.14, 28.72], [-9.46, 1.35, 26.54], [-8.5, 8.14, 24.2], [-9.47, 1.34, 21.95], [-8.53, 8.19, 19.7], [-7.53, 2.71, 28.72], [-8.5, 4.07, 26.54], [-7.54, 2.71, 24.2], [-8.45, 3.99, 21.94], [-7.54, 2.69, 19.43], [-0.8, 5.43, 28.72], [-1.76, 6.78, 26.54], [-0.81, 5.42, 24.2], [-1.78, 6.78, 21.93], [-0.75, 5.34, 19.7], [-11.38, 8.14, 28.72], [-0.8, 1.35, 26.54], [-11.39, 8.14, 24.2], [-0.81, 1.34, 21.92], [-11.39, 8.09, 19.59], [-10.42, 2.71, 28.72], [-11.38, 4.07, 26.54], [-10.43, 2.71, 24.2], [-11.38, 4.05, 21.94], [-10.43, 2.68, 19.67], [-3.68, 5.43, 28.72], [-4.65, 6.78, 26.54], [-3.69, 5.42, 24.2], [-4.66, 6.8, 21.86], [-3.71, 5.42, 19.55], [-2.72, 8.14, 28.72], [-3.69, 1.35, 26.54], [-2.73, 8.14, 24.2], [-3.71, 1.39, 21.9], [-2.73, 0.06, 19.71], [-1.76, 2.71, 28.72], [-2.73, 4.07, 26.54], [-1.77, 2.71, 24.2], [-2.74, 4.1, 21.9], [-1.73, 2.75, 19.71], [-5.61, 8.14, 28.72], [-6.57, 1.35, 26.54], [-5.62, 8.14, 24.2], [-6.59, 1.36, 21.88], [-5.64, 0.11, 19.62], [-4.65, 2.71, 28.72], [-5.61, 4.07, 26.54], [-4.66, 2.71, 24.2], [-5.58, 4.05, 21.88], [-4.59, 2.77, 19.51]], "largest_force_eV_per_A": 0.024}, "run_times": ["structure search with the learned potential PET-MAD and D3 (114 atoms): 157 s on 16 vCPUs (AMD EPYC).", "r²SCAN+rVV10 relaxation of a slab in our DFT code, 7 runs (54 to 114 atoms): 61 to 382 s each on 16 vCPUs (AMD EPYC, Intel Xeon).", "r²SCAN+rVV10 single point of a slab in our DFT code, 7 runs (54 to 114 atoms): 88 to 946 s each on 16 vCPUs (AMD EPYC, Intel Xeon)."]}